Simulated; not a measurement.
{"formula": "K2FeGe3Se8", "space_group": "P2_1", "property": "a calculation that gave no result", "of": "relaxed structure and ground state", "method": {"name": "vdW-DF2", "program": "VASP 6.6.1", "in_general": "The crystal is relaxed with density functional theory in VASP, a plane-wave PAW code, using vdW-DF2, a nonlocal van der Waals functional, with spin. DFT starts from a learned potential's guess (PET-MAD or PET-OMat) where that lies near the starting structure, and from the starting structure too where the guess goes far. A few collinear magnetic orders are tried wherever a moment survives, and the relaxation keeps the starting symmetry unless such an order lowers it. All this is at 0 K, for perfectly ordered crystals, without zero-point energy, spin–orbit coupling or a Hubbard U. VASP gives the energies, forces and stresses, and our own optimiser moves the atoms and the cell, with the stress corrected for the finite cutoff."}, "notes": ["Its times may leave out other runs that it had begun."], "structure": {"relaxed_in": null, "starting_structure": "a calculated one from the Materials Project", "before_relaxation": {"space_group": "P2_1", "cell": {"a": 7.582, "b": 12.625, "c": 17.846, "beta": 95.96}, "sites": [["K", "2a", 0.2229, 0, 0.0796], ["K", "2a", 0.2371, 0.6272, 0.5769], ["K", "2a", 0.2416, 0.6771, 0.2055], ["K", "2a", 0.258, 0.961, 0.6949], ["Fe", "2a", 0.0072, 0.3177, 0.0915], ["Fe", "2a", 0.4475, 0.8212, 0.3933], ["Ge", "2a", 0.0466, 0.2978, 0.5969], ["Ge", "2a", 0.2521, 0.2724, 0.9267], ["Ge", "2a", 0.2663, 0.2475, 0.2649], ["Ge", "2a", 0.2718, 0.3609, 0.4273], ["Ge", "2a", 0.3112, 0.3852, 0.7688], ["Ge", "2a", 0.4876, 0.8374, 0.8935], ["Se", "2a", 0.0084, 0.8927, 0.5247], ["Se", "2a", 0.0278, 0.1772, 0.1863], ["Se", "2a", 0.0289, 0.7333, 0.034], ["Se", "2a", 0.0569, 0.4449, 0.6875], ["Se", "2a", 0.2132, 0.6924, 0.3937], ["Se", "2a", 0.2235, 0.943, 0.8922], ["Se", "2a", 0.2246, 0.4322, 0.2998], ["Se", "2a", 0.2452, 0.4403, 0.0973], ["Se", "2a", 0.2774, 0.1991, 0.8014], ["Se", "2a", 0.2897, 0.4571, 0.894], ["Se", "2a", 0.2993, 0.1762, 0.3925], ["Se", "2a", 0.3161, 0.1976, 0.6], ["Se", "2a", 0.4106, 0.922, 0.2736], ["Se", "2a", 0.4441, 0.7281, 0.7779], ["Se", "2a", 0.4829, 0.9402, 0.5033], ["Se", "2a", 0.4987, 0.2022, 0.0069]]}}, "notes_on_the_results": {"notes": ["It was stopped before it finished."]}, "run_times": {"this_calculation": ["The learned potential PET-OMat, first guess at the structure, which DFT may not use (56 atoms): 21 s on 4 vCPUs (AMD EPYC).", "VASP, vdW-DF2 single point, 18 runs (56 atoms): from 13 min (16 k-points, light settings) to 7.4 h (30 k-points, spin-polarised) on 32 vCPUs, summing to 57 h.", "The learned potential PET-OMat, finite-difference Hessian to precondition DFT's relaxation, 5 runs (56 atoms): 26 to 39 s each on 4 vCPUs, summing to 2.6 min.", "VASP, vdW-DF2 relaxation, 6 runs (56 atoms, spin-polarised): from 2.4 h (16 k-points, 3 steps) to 9.5 h (16 k-points, 7 steps) on 32 vCPUs, summing to 29 h.", "VASP, vdW-DF2 relaxation, unfinished (56 atoms, 16 k-points, spin-polarised): 5.0 h on 32 vCPUs (AMD EPYC).", "VASP, vdW-DF2 single point with band energies, unfinished (56 atoms, 30 k-points, spin-polarised): 10 h on 32 vCPUs (AMD EPYC).", "Together these used 3224 vCPU-hours."]}}